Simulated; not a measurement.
{"formula": "Na2InCl5", "space_group": "Cmcm", "property": "band gap", "method": {"name": "HSE06, without phonons or spin–orbit coupling, but for the values that name the coupling", "program": "dft"}, "notes": ["Coordinates of k are in the reciprocal axes of the conventional cell."], "values": {"band_gap_eV": 4.24, "gap_type": "indirect", "valence_top_at": "zone-boundary point k = (0, 1, 0)", "conduction_bottom_at": "Γ", "least_direct_gap_eV": 4.35, "least_direct_gap_at": "Γ", "band_gap_with_spin_orbit_eV": 4.24}, "structure": {"cell": {"a": 5.311, "b": 13.129, "c": 12.726}, "sites": [["Na", "8f", 0, 0.1533, 0.0711], ["In", "4c", 0, 0.8142, 0.25], ["Cl", "4c", 0, 0.2867, 0.25], ["Cl", "8f", 0, 0.0535, 0.6155], ["Cl", "8f", 0, 0.3149, 0.6037]], "relaxed_in": "r²SCAN+rVV10", "starting_structure": "a calculated one from the Alexandria database"}, "ground_state": {"method": "r²SCAN+rVV10", "program": "dft", "energy_above_hull_meV_per_atom": 55, "band_gap_eV": 3.51, "magnetic_order": "none"}, "notes_on_the_results": {"notes": ["Spin–orbit coupling doesn't change the gap in r²SCAN on this structure, and so is taken not to change HSE06's."], "on_the_method": {"known_error": "In our tests on ten ionic halides to which it gave 4 to 6 eV, HSE06 was 1.1 to 2.6 eV narrower than the measured band gap."}}, "run_times": {"this_property": ["HSE06 single point with band energies (16 atoms, 12 k-points, bands at 3 k-points): 19 s on 16 vCPUs (Intel Xeon).", "r²SCAN single point, 2 runs (16 atoms): 15 s (24 k-points) and 18 s (80 k-points) on 4 vCPUs (Intel Xeon).", "r²SCAN single point with band energies (16 atoms, 24 k-points, bands at 49 k-points): 5 s on 16 vCPUs (AMD EPYC).", "r²SCAN single point with band energies (16 atoms, 24 k-points, bands at 14 k-points): 21 s on 4 vCPUs (Intel Xeon).", "r²SCAN+SOC single point with band energies (16 atoms, 24 k-points, with a search for the band edges over many further k-points): 19 s on 16 vCPUs (Intel Xeon).", "Together these used 15 vCPU-minutes.", "Of these, the runs added for a study of the band edges with spin–orbit coupling (methods run: r²SCAN, r²SCAN+SOC) used 10 vCPU-minutes.", "A calculation may also rest on runs that weren't added for it."]}}